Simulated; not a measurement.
{"formula": "Pd2CuAu", "space_group": "R3m", "property": "Mössbauer parameters", "of": {"nucleus": "197Au"}, "method": {"name": "r²SCAN", "program": "dft", "known_error": "Those of linear gold(I) were 11 to 38% too small, and those of square-planar gold(III) up to 1.9 mm/s off, most of all where the measured one is near zero."}, "notes": ["Spin–orbit coupling is left out, which can move the gradients at and beside Au. In our tests it moved some heavy elements' by next to nothing, and Bi's in Bi₂Se₃ by over half."], "caution": "The crystal's structure or ground state is in some doubt; see the notes after the results.", "structure": {"cell": {"a": 2.78, "c": 26.653}, "sites": [["Pd", "3a", 0, 0, 0], ["Pd", "3a", 0, 0, 0.1797], ["Cu", "3a", 0, 0, 0.5897], ["Au", "3a", 0, 0, 0.7568]], "relaxed_in": "r²SCAN", "starting_structure": "a calculated one from the Alexandria database"}, "values": {"sites": {"Au": {"isomer_shift_mm_per_s": null, "quadrupole_splitting_mm_per_s": 0.34, "Vzz_1e21_V_per_m2": 3.2, "asymmetry": 0, "Vzz_axis": "along c"}}}, "ground_state": {"method": "r²SCAN", "program": "dft", "energy_above_hull_meV_per_atom": 56, "magnetic_order": "none"}, "notes_on_the_results": {"notes": ["The parameters are for atoms at rest. Velocities are for the γ ray of 77.3 keV. The splitting has the sign of eQVzz, for the ground level's tabulated quadrupole moment Q of +547 mb (Stone, IAEA, INDC(NDS)-0833, 2021).", "At Au the isomer shift comes out as +0.04 mm/s.", "By Löwdin's projections in the DFT code, Au's d orbitals hold 9.75 electrons, and dxy + dx²−y² − (dxz + dyz)/2 − dz² is −0.02, with z along the axis of Vzz. These counts move charge from anions to cations, so they compare only between sites with like neighbours, and to about 0.03 electron. A positive imbalance makes Vzz more positive, but uneven p orbitals, which aren't counted, often outweigh it.", "The isomer shift is against a source in Pt, from the density at the nucleus by a straight line that is fitted to the measured shifts of 12 sites. It misses those by nearly a fifth of their range, so the shift isn't given as a value.", "The remaining notes are on the crystal's structure and ground state.", "Another structure of this formula, one from Alexandria in space group P4/mmm, lies 44 meV per atom below the crystal."]}, "run_times": {"this_property": ["r²SCAN single point with electric field gradients (4 atoms, 21,296 k-points): 2.2 min on 4 vCPUs (Intel Xeon).", "r²SCAN single point with electric field gradients on a coarser k-mesh as a check (4 atoms, 8,192 k-points): 79 s on 4 vCPUs (Intel Xeon).", "r²SCAN single point (4 atoms, 3,456 k-points): 26 s on 4 vCPUs (AMD EPYC).", "Together these used 16 vCPU-minutes."]}}